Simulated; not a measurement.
{"formula": "Sr15Pd5O24", "space_group": "R32", "property": "effective masses", "method": {"name": "r²SCAN without spin–orbit coupling or phonons, as the bare bands' conductivity masses, averaged over each edge's carriers at 300 K", "program": "The DFT code and BoltzTraP2 26.3.1"}, "notes": ["A carrier's mass is the harmonic mean over directions.", "The distance to the next band is the least at one k-point, among the states within 0.1 eV of the edge.", "The moments are held in their order, which a real crystal may have lost at 300 K. Another order, even of nearly the same energy, can halve or double a heavy mass.", "Values are capped at 50 mₑ. A heavier mass is only rough, and the interpolation's noise can make it far too light.", "The calculated cell is nearly 4 copies of a smaller one. That folds the bands, so the next band can be the same one, brought from another wavevector.", "The remaining notes are on the crystal's structure and ground state.", "r²SCAN can choose the wrong magnetic order, or give one to a crystal that really has none."], "caution": "Some of these results are doubtful; see the notes after them.", "values": {"electron_mass_mₑ": "over 50", "electron_masses_by_direction_mₑ": {"in the ab plane": "over 50", "along c": "over 50"}, "electron_density_of_states_mass_mₑ": 19, "effective_density_of_conduction_states_at_300_K_per_cm3": 2.1e+21, "distance_to_the_next_conduction_band_of_its_spin_eV": 0.0, "hole_mass_mₑ": "over 50", "hole_masses_by_direction_mₑ": {"in the ab plane": "over 50", "along c": "over 50"}, "hole_density_of_states_mass_mₑ": 19, "effective_density_of_valence_states_at_300_K_per_cm3": 2.1e+21, "distance_to_the_next_valence_band_of_its_spin_eV": 0.0}, "structure": {"cell": {"a": 9.685, "c": 23.644}, "sites": [["Sr", "3a", 0, 0, 0], ["Sr", "6c", 0, 0, 0.2508], ["Sr", "9d", 0.3694, 0, 0], ["Sr", "9e", 0.3605, 0, 0.5], ["Sr", "18f", 0.002, 0.631, 0.2474], ["Pd", "3b", 0, 0, 0.5], ["Pd", "6c", 0, 0, 0.1254], ["Pd", "6c", 0, 0, 0.3763], ["O", "18f", 0.0239, 0.1854, 0.9247], ["O", "18f", 0.0247, 0.842, 0.1755], ["O", "18f", 0.0287, 0.1781, 0.4284], ["O", "18f", 0.0275, 0.8422, 0.6736]], "relaxed_in": "r²SCAN", "starting_structure": "a calculated one from the Materials Project"}, "ground_state": {"method": "r²SCAN", "program": "dft", "energy_above_hull_meV_per_atom": 20, "magnetic_order": "antiferromagnetic"}, "notes_on_the_results": {"notes": ["Electrons: 310 mₑ in the ab plane and 800 along c, with a harmonic mean of 390. Their density-of-states mass, with all bands and valleys, is 19.2 mₑ. Two bands of one spin meet at the edge, to within 5 meV.", "Holes: 180 mₑ in the ab plane and 270 along c, with a harmonic mean of 200. Their density-of-states mass, with all bands and valleys, is 19.1 mₑ. At the edge's own wavevector, the next band of its spin lies 0.01 eV lower. Among the states within 0.1 eV of the edge, that vertical distance falls to zero.", "The gap of these bands, 1.49 eV, is well under HSE06's, 2.90, so their edges may be other states than the real ones, or have other shapes.", "The interpolation failed our checks on a uniform k-mesh of 49 points, so these masses are from one of 108, with any finer points near the band edges.", "A check of the slopes at some points suggests that the interpolation makes the holes about 10% too heavy.", "The remaining notes are on the crystal's structure and ground state.", "Another structure of this formula, one from the Materials Project in space group C2, lies 17 meV per atom below the crystal.", "Without a U, the gap in r²SCAN of a compound with moments on an open d shell can be several times too narrow."], "on_the_method": {"known_error": "We have no test on magnets or on bands as narrow as its electrons' and holes', whose masses depend strongly on the functional, and whose real carriers often hop as small polarons."}}, "run_times": {"this_property": ["r²SCAN single point with band energies, 17 runs (88 atoms, 32 k-points, spin-polarised): from 61 s (bands at 1 k-point) to 15 min (bands at 108 k-points) on 16 vCPUs (AMD EPYC), summing to 2.7 h.", "BoltzTraP2, band interpolation and Boltzmann transport, 2 runs (88 atoms, 34 bands): 6 s (29 irreducible k-points) and 12 s (8 irreducible k-points) on 4 vCPUs (AMD EPYC).", "Together these used 43 vCPU-hours."]}}